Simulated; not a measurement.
{"formula": "YMg", "space_group": "Pm-3m", "property": "relaxed structure and ground state", "method": {"name": "SCAN", "program": "VASP 6.6.1", "in_general": "The crystal is relaxed with density functional theory in VASP, a plane-wave PAW code, using SCAN, a meta-GGA functional, with spin. DFT starts from a learned potential's guess (PET-MAD or PET-OMat) where that lies near the starting structure, and from the starting structure too where the guess goes far. A few collinear magnetic orders are tried wherever a moment survives, and the relaxation keeps the starting symmetry unless such an order lowers it. All this is at 0 K, for perfectly ordered crystals, without zero-point energy, spin–orbit coupling, a Hubbard U or long-range dispersion forces. VASP gives the energies, forces and stresses, and our own optimiser moves the atoms and the cell, with the stress corrected for the finite cutoff."}, "values": {"volume_Å3_per_atom": 27.48, "density_g_per_cm3": 3.42, "formation_energy_eV_per_atom": -0.111, "band_gap_eV": 0.0, "magnetic_order": "none"}, "structure": {"cell": {"a": 3.802}, "sites": [["Y", "1a", 0, 0, 0], ["Mg", "1b", 0.5, 0.5, 0.5]], "relaxed_in": "SCAN", "starting_structure": "a measured one from the Crystallography Open Database", "before_relaxation": {"space_group": "Pm-3m", "cell": {"a": 3.797}, "sites": [["Y", "1a", 0, 0, 0], ["Mg", "1b", 0.5, 0.5, 0.5]]}}, "measured": ["Measured at an unlisted temperature: a = 3.797 Å (Zanicchi et al., Journal of the Less-Common Metals 142, L31, 1988; COD 1539461). The relaxed volume is 0.4% larger."], "notes_on_the_results": {"notes": ["Relaxed YMg: space group Pm-3m, 2 atoms in the primitive cell, 27.48 Å³ per atom, 3.42 g/cm³", "Neighbours: Y has 8 Mg at 3.29 Å and 6 Y at 3.80 Å. Mg has 8 Y at 3.29 Å [cube]. The shortest Mg–Mg distance is 3.80 Å.", "Formation energy: −0.111 eV per atom, from hcp Y (space group P6_3/mmc, ferromagnetic in SCAN, unlike the real metal) and hcp Mg (space group P6_3/mmc).", "Magnetism: no moments. No lower state came from starting with parallel spins.", "Band gap (SCAN): none, so it is a metal. The density of states at the Fermi level, averaged over about 0.1 eV, is 1.28 per eV per atom."]}, "run_times": {"this_calculation": ["VASP, SCAN single point, 3 runs (2 atoms, light settings): from 19 s (686 k-points) to 48 s (686 k-points, spin-polarised) on 4 vCPUs (AMD EPYC), summing to 93 s.", "The learned potential PET-OMat, finite-difference Hessian to precondition DFT's relaxation, 2 runs (2 atoms): 4 to 7 s each on 4 vCPUs.", "VASP, SCAN relaxation, 2 runs (2 atoms, 3 steps): 83 s (864 k-points) and 1.7 min (2,048 k-points) on 4 vCPUs (AMD EPYC).", "VASP, SCAN single point with band energies (2 atoms, 864 k-points, bands at 85 k-points): 56 s on 4 vCPUs (AMD EPYC).", "Together these used 23 vCPU-minutes."]}}